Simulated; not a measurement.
{"formula": "BaNi5", "space_group": "P6/mmm", "property": "optical response and colour of a metal", "method": {"name": "r²SCAN", "program": "dft", "known_error": "In our tests on 21 metals, its reflectance near 633 nm missed the measured one by 4 percentage points in the median, but by 19 to 28 in copper, TiN and AuAl₂, and in an earlier test by 38 in VN."}, "notes": ["The spectrum is that of independent particles, without local fields or spin–orbit coupling. The free electrons' damping isn't calculated, but taken as 0.1 eV. The transitions between bands are smeared by 0.1 eV, and their lifetimes, which would smooth peaks and dips, are left out.", "A reflectance is a flat surface's at normal incidence, and the colour is that of its mirror reflection in daylight. They and ε are means over polarisations. The film is free-standing and has that mean ε, and the sunlight is AM1.5G. The sphere is far smaller than the wavelength, and a value for a range is a mean over photon energy.", "These are the figures of the magnetic order that is given, and can change much with that order. The plasma energy and colour can be far off if the moments are false.", "The lowest plasmon is taken as the first energy at which ε₁ rises through zero with an ε₂ under 2, or under 5 if that zero is sharp. The strongest peak of energy loss can lie far higher. Over 8 eV ε₁ often grazes zero, so the plasmon can be many eV wide, and another zero could have counted. Its energy hasn't been tested against measurement.", "The remaining notes are on the crystal's structure and ground state.", "r²SCAN can give a metal moments that are too large, or that the real one lacks, and can choose the wrong order."], "values": {"unscreened_plasma_energy_of_free_electrons_eV": 3.77, "least_unscreened_plasma_energy_over_polarisations_eV": 3.6, "polarisation_of_plasmon_and_onset": "along c", "lowest_plasmon_eV": 16.92, "interband_onset_eV": null, "reflectance_percent": {"450 nm": 53, "550 nm": 57, "633 nm": 60, "650 nm": 61}, "permittivity_at_633_nm": {"ε1": -5.5, "ε2": 19}, "interband_ε2": {"0.5 eV": 51, "0.75 eV": 33, "1 eV": 33, "1.25 eV": 35, "1.5 eV": 30, "2 eV": 18, "3 eV": 11, "5 eV": 6.0}, "plasmonic_quality_−ε1/ε2_at_633_nm": 0.29, "colour_CIELAB": {"L*": 80, "a*": 0, "b*": 4, "C*": 4}, "sunlight_absorbed_by_an_opaque_piece_percent": 40, "daylight_through_a_10_nm_film_percent": 25, "width_of_hyperbolic_range_eV": 0.0, "absorption_of_a_small_sphere_in_water_um2_per_um3": {"400 to 700 nm": 18, "700 to 1350 nm": 4.5}, "mean_interband_ε2_from_800_to_2500_nm": 35}, "structure": {"cell": {"a": 5.15, "c": 3.881}, "sites": [["Ba", "1a", 0, 0, 0], ["Ni", "2c", "1/3", "2/3", 0], ["Ni", "3g", 0.5, 0, 0.5]], "relaxed_in": "r²SCAN", "starting_structure": "a calculated one from the Alexandria database"}, "ground_state": {"method": "r²SCAN", "program": "dft", "energy_above_hull_meV_per_atom": 132, "magnetic_order": "ferromagnetic"}, "notes_on_the_results": {"notes": ["The free electrons' plasma energy is 3.77 eV (3.6 across c and 4.1 along c). The plasmon is given for light polarised along c, where the crystal conducts best. That polarisation's ε₁ first rises through zero at 0.97 eV, but with an ε₂ of 41 that is too damped to count as a plasmon. The lowest zero that is sharp, or has little loss, is the plasmon at 16.92 eV.", "For light polarised along c, the ε₂ of the transitions between bands is already over 1 at 0.3 eV, the lowest energy that is looked at, so no onset is given. A clear window, in which it stays under 1 just above the plasmon, is looked for only where the plasmon lies under 5 eV.", "At 633 nm, depending on the polarisation, it reflects 56% across c and 66% along c, a contrast of 10 points.", "The absorption of a small sphere of it in water has no strong, clear peak between 0.5 and 5 eV, but rises to 80 μm² per μm³ by 5 eV. The sphere's plasmon needs ε₁ near −3.5 and a small ε₂.", "From 7.12 eV to 8 eV, the highest that is looked at, ε₁ is negative for one polarisation and positive for another, and that is the widest of several such stretches. But to count as hyperbolic it has to be larger in size than ε₂ in both, and no such range is 0.05 eV wide. Within that stretch it comes nearest at 7.72 eV, where ε is −0.85 + 3.1i across c and 0.40 + 2.6i along c."]}, "run_times": {"this_property": ["r²SCAN single point with independent-particle optics (6 atoms, 1,300 k-points, 110 bands, k·p interpolation between the k-points, spin-polarised): 3.0 min on 4 vCPUs (Intel Xeon)."]}}